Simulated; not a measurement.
{"formula": "K3CeSc2S6", "space_group": "C2/m", "property": "magnetic ordering temperature, exchange couplings and magnons", "method": {"name": "r²SCAN fit to collinear orders' energies, with a classical Monte Carlo", "program": "The DFT code and UppASD 6.0.2", "known_error": "Our tests had too few crystals with such spins to give its error."}, "notes": ["These values belong to the calculated collinear order, which may well not be the real one, and another order would have others.", "The couplings are from the energies of collinear orders, with the relaxed crystal held. 10 runs were made, in cells of up to 24 atoms. The k-meshes have 30 to 45 points.", "The Curie–Weiss temperature is much rougher than an ordering temperature, and can have the wrong sign where couplings compete.", "With the same couplings, quantum spins S would have mean-field and Curie–Weiss temperatures (S + 1)/S times as large as these classical ones.", "The remaining notes are on the crystal's structure and ground state.", "r²SCAN leaves the 4f electron of trivalent Ce at the Fermi level, which can make an insulator a metal. A partly filled 4f shell has several states in r²SCAN, and a calculation can end in one that is up to 0.1 eV per atom above the lowest.", "Beside the open 4f shell of trivalent Ce, Eu or Yb, the gap in r²SCAN usually opens at the 4f levels, and was 4 to 8 times too narrow in our tests on five oxides.", "r²SCAN can choose the wrong magnetic order, or give one to a crystal that really has none."], "caution": "Some of these results are doubtful; see the notes after them.", "structure": {"cell": {"a": 6.873, "b": 11.908, "c": 7.64, "beta": 107.55}, "sites": [["K", "2a", 0, 0, 0], ["K", "4g", 0, 0.337, 0], ["Ce", "2d", 0, 0.5, 0.5], ["Sc", "4h", 0, 0.1672, 0.5], ["S", "4i", 0.2103, 0, 0.6968], ["S", "8j", 0.244, 0.3223, 0.6977]], "relaxed_in": "r²SCAN", "starting_structure": "a calculated one from the Alexandria database"}, "values": {"curie_temperature_K": null}, "ground_state": {"method": "r²SCAN", "program": "dft", "energy_above_hull_meV_per_atom": 23, "magnetic_order": "ferromagnetic", "kind_of_order_is_decided_in_this_method": false}, "notes_on_the_results": {"notes": ["Those differ slightly, which adds to the error of any difference between the runs, and can by itself fail a check.", "Because of the f moments of Ce, none of the figures below is given as a value.", "They are fitted to E = −Σ J e·e over pairs of unit vectors, so a positive J favours parallel spins. There are 4 couplings, out to 8.6 Å, which take in those of longer bonds. Of the couplings, 2 are too small to tell from none, and taken as none. The fit misses the energies by 0.00 meV per spin, where those energies span 0.48 meV per spin. The spins are Ce 1.0 μB, by the orders' net moments. Spin–orbit coupling is left out, and the functional describes the f moments of Ce badly, so what follows may be far from the truth.", "The chief couplings in meV, each with the first atom's number of such neighbours: Ce–Ce +0.12 (6 at 6.87 Å).", "All of one atom's couplings add up to: Ce +0.72 meV.", "In the model this order is stable against every small turn, so no spiral, canting or other order lies lower.", "In a classical Monte Carlo (UppASD) it orders at 1.3 K, against 2.8 K in mean field. In one direction its order has next to no stiffness, since its layers or chains are hardly coupled or since couplings cancel, and a lone layer or chain of such spins never quite orders. So the Monte Carlo's figure is only an estimate: the temperature at which the order spreads across the finite sample that was simulated, or across one of its layers. Whether and where the real crystal orders would depend on its anisotropy and on quantum fluctuations, which are left out. The Curie–Weiss temperature is +2.8 K for these classical spins.", "Magnons, by UppASD's linear spin-wave theory without anisotropy: their band is 2.1 meV wide, and some spins twist almost freely, at least in one direction, so no stiffness is given for the long waves.", "The remaining notes are on the crystal's structure and ground state.", "The magnetic order is undecided, since the lowest states are too close to rank with confidence."]}, "run_times": {"this_property": ["r²SCAN single point, 6 runs (24 atoms, spin-polarised): from 28 s (30 k-points) to 42 s (40 k-points) on 16 vCPUs (Intel Xeon), summing to 3.5 min.", "r²SCAN single point, 4 runs (24 atoms, spin-polarised): from 33 s (36 k-points) to 51 s (45 k-points) on 16 vCPUs (Intel Xeon), summing to 2.7 min.", "UppASD, classical Heisenberg Monte Carlo temperature scan with the model's ground state and spin waves (1 spin and 3 couplings per cell, supercells of some thousands of spins): 24 s on 16 vCPUs (AMD EPYC).", "Together these used 1.8 vCPU-hours."]}}